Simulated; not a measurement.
{"formula": "SrCa2MgRh", "space_group": "P4/mmm", "property": "electric field gradients and quadrupole couplings", "method": {"name": "r²SCAN", "program": "dft", "known_error": "In our tests on 74 crystals, none a known magnet or with a U, 83 quadrupole couplings lay typically 10% from the measured ones, but small ones can be far off, and in four salts with nearly degenerate d orbitals Fe's Mössbauer splittings were mostly 1.6 to 3 times too large."}, "notes": ["The gradients are for atoms at rest. Vzz is the tensor's principal value of largest size. A coupling is the size of eQVzz/h, for the isotope's tabulated quadrupole moment Q (Stone, IAEA, INDC(NDS)-0833, 2021).", "The gradients are those of the magnetic state, whose order, uneven filling of the orbitals or slight distortion can give a site a gradient or an asymmetry that the structure's symmetry forbids. Where it makes a site's atoms differ, the largest is given. An NQR line leaves out the hyperfine field of that order, which would split it."], "caution": "Some of these results are doubtful; see the notes after them.", "values": {"sites": {"Sr": {"Vzz_1e21_V_per_m2": -0.64, "asymmetry": 0.0, "isotope": "87Sr", "quadrupole_coupling_size_MHz": 4.75, "highest_NQR_line_MHz": 0.792}, "Ca": {"Vzz_1e21_V_per_m2": -4.21, "asymmetry": 0.14, "isotope": "43Ca", "quadrupole_coupling_size_MHz": 4.15, "highest_NQR_line_MHz": 0.888}, "Mg": {"Vzz_1e21_V_per_m2": -2.73, "asymmetry": 0.0, "Vzz_axis": "along c (towards a neighbouring Rh)", "isotope": "25Mg", "quadrupole_coupling_size_MHz": 13.2, "highest_NQR_line_MHz": 3.95}, "Rh": {"Vzz_1e21_V_per_m2": -8.18, "asymmetry": 0.0}}}, "structure": {"cell": {"a": 5.494, "c": 5.32}, "sites": [["Sr", "1a", 0, 0, 0], ["Ca", "2e", 0, 0.5, 0.5], ["Mg", "1c", 0.5, 0.5, 0], ["Rh", "1d", 0.5, 0.5, 0.5]], "relaxed_in": "r²SCAN", "starting_structure": "a calculated one from the Alexandria database"}, "ground_state": {"method": "r²SCAN", "program": "dft", "energy_above_hull_meV_per_atom": 84, "magnetic_order": "ferromagnetic"}, "notes_on_the_results": {"notes": ["At Sr, Ca and Rh, a coarser mesh of k-points may change the gradient by up to a quarter, or by 0.04 × 10²¹ V/m² where it is small.", "The remaining notes are on the crystal's structure and ground state.", "DFT often gives a metal weak moments that the real one lacks, so this one's may not be real."]}, "run_times": {"this_property": ["r²SCAN single point with electric field gradients (5 atoms, 2,420 k-points, spin-polarised): 34 s on 16 vCPUs (AMD EPYC).", "r²SCAN single point with electric field gradients (5 atoms, 1,152 k-points, spin-polarised): 2.2 min on 4 vCPUs (Intel Xeon).", "Together these used 18 vCPU-minutes."]}}